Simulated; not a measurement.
{"formula": "RbF", "space_group": "Fm-3m", "property": "the elastic constants, and the bulk, shear and Young's moduli", "method": {"name": "small strains, starting from the crystal as relaxed in rev-vdW-DF2", "program": "VASP 6.6.1", "run_in": "rev-vdW-DF2", "as_run": ["VASP strained the relaxed crystal, in rev-vdW-DF2."], "in_general": "The cell is strained slightly along each independent direction, its atoms are relaxed, and the elastic constants are read from the stresses, in the ground state's own method and magnetic order. The moduli are Hill's means for a dense polycrystal at 0 K. They say how a perfect crystal gives at first, and nothing of when it yields or breaks. Our DFT code, VASP or ABINIT gives the forces and stresses, and our own scripts fit the constants to them. Outside our DFT code they also relax the atoms, and they correct VASP's stress for its cutoff."}, "notes": ["VASP strained the relaxed crystal, in rev-vdW-DF2."], "values": {"bulk_modulus_in_GPa": 29, "shear_modulus_in_GPa": 15, "Young's_modulus_in_GPa": 38}, "structure": {"cell": {"a": 5.646}, "sites": [["Rb", "4a", 0, 0, 0], ["F", "4b", 0.5, 0.5, 0.5]], "relaxed_in": "rev-vdW-DF2", "starting_structure": "a measured one from the Crystallography Open Database"}, "notes_on_the_results": {"notes": ["Elastic constants in GPa (atoms relaxed under strains of about 1%): C₁₁ = 63.6, C₁₂ = 11.6, C₄₄ = 10.0.", "A polycrystal, by Hill's mean: bulk modulus 28.9 GPa, shear modulus 14.8 GPa, Young's modulus 38.0 GPa, Poisson's ratio 0.28."]}, "run_times": {"this_calculation": ["The learned potential PET-OMat, finite-difference Hessian to precondition DFT's relaxation, 2 runs (2 atoms): 1 s each on 4 vCPUs (AMD EPYC).", "VASP, rev-vdW-DF2 relaxation in a fixed cell for the elastic constants, 2 runs (2 atoms, 432 k-points, 1 step): 20 to 21 s each on 16 vCPUs (AMD EPYC).", "Together these used 11 vCPU-minutes."]}}